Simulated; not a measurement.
{"material": "amorphous SiO₂/largely crystalline HfO₂ with an oxide layer of 75% Ta and 25% Sr", "family": "dipole layers between amorphous silica and largely crystalline hafnia", "design": {"dopant": "Ta", "codopant": "Sr", "share": 25}, "added_cations_1e14_per_cm2": {"Sr": 1.81, "Ta": 5.44}, "method": "Learned potentials made this structure. NEP89 quenched the two films, and PET-MAD relaxed them, and then, with every mass set to 25 u, melted the middle of the stack at 5000 K, held it at 3200 K for 4.5 ps, cooled it to 1400 K in 9 ps and then to 100 K, and relaxed it. r²SCAN at 500 eV (PAW, Γ point, dipole correction) then relaxed it for up to 12 steps, towards 0.12 eV/Å. Atoms tagged 0 stayed where the potentials put them, and those tagged 2 moved as one body. The undoped stacks' and crystalline oxides' values were calculated beforehand in the DFT code, with the same PAW files. A threshold shift is the vacuum step of a blank, which is the same stack with a layer of HfO₂, less this stack's.", "check_against_measurements": "This method missed its check: for six elements, differences between mean shifts were 0.32 V off, where 0.25 was allowed and predicting no change gives 0.44. That supports a large change's direction, and not its size. The other quantities are unchecked. Measured with Sr alone, in other stacks: the most negative of five caps of unknown dose (Kirsch et al., Applied Physics Letters, 2008), whose shifts were 0.25 to 0.6 V in size (Sivasubramani et al., VLSI Symposium 2007).", "limits": "There is no silicon channel, gate metal or fixed charge, and the layer was put at the interface by hand. The potentials have no explicit long-range electrostatics. PET-MAD's energies favour large dipoles more than r²SCAN's do, so it probably exaggerates differences between layers. The slab's free faces can set its gap. The melt's height is fixed by an assumed volume for each oxide, which the added thickness mostly repeats.", "note": "This is one small glass. Its step scatters from glass to glass by 0.6 to 1.2 V, depending on the layer, so only the mean of many is a prediction. A state's shares are as the DFT code divides it among the atoms, and another division would give other shares.", "zero_of_the_shifts": "The blank only adds HfO₂ to HfO₂, which should shift nothing, yet its vacuum step lies 0.26 ± 0.05 V from that of the stack with no layer, for an unknown cause. So the zero of these shifts is unsure by about that much, and those from the blank were mostly more negative than the measured ones.", "threshold_shift_of_all_cells_V": {"mean": -0.465, "standard_error": 0.065, "cells": 127, "mean_from_the_stack_with_no_layer": -0.205}, "r2SCAN": {"vacuum_step_hafnia_less_silica_eV": -0.615, "slab_gap_eV": 4.206, "highest_filled_state_shares": {"O": 0.96, "Si": 0.0, "Hf": 0.03, "Ta": 0.01, "Sr": 0.0}, "lowest_empty_state_shares": {"O": 0.36, "Si": 0.0, "Hf": 0.07, "Ta": 0.56, "Sr": 0.0}, "threshold_shift_V": -0.978, "largest_force_left_eV_per_angstrom": 0.091, "dopants": {"Sr": {"effective_coordination_number": 6.57, "oxygen_bond_angstrom": 2.602, "share_of_its_oxygens_on_Si": 0.0, "share_of_its_oxygens_on_Hf": 0.79}, "Ta": {"effective_coordination_number": 4.55, "oxygen_bond_angstrom": 1.923, "share_of_its_oxygens_on_Si": 0.04, "share_of_its_oxygens_on_Hf": 0.62}}, "Si_O_Si_bridges": 47, "oxygens_on_one_Si": 2, "O_O_bonds": 0}, "structure_from_the_learned_potentials": {"cell_angstrom": [10.5, 10.5, 30.0], "elements": "O O O Si O O Si O O Si Si Si O O Si Si O Si O Si O Si Si Si O O Si O Si O O O Si Si O O Si O O Si O O Si O O O O O O O O O O Si O Si Si O O Si O O O O O O O O Si O O O O O O O Hf Hf Hf Hf Hf Hf O Hf O Hf O O O O Hf O Hf O O O Hf O O Hf O O O O O O Hf Hf O O O O Hf Hf O O O O O O O O O O Hf O O O O O Hf Hf Hf Hf O Hf O Hf O O O O O Hf Ta O O O O Ta O O O O O Sr O Ta Ta Ta O Sr O O O O O Ta O", "tags": "1001000010000011101111011111001000101000010000101111001100011000011101012112222121111112122211222211221111112121212121112122212122112222121212211111111111111111111111111", "positions_angstrom": [[1.378, 10.231, 12.798], [1.394, 6.51, 7.621], [8.62, 4.161, 5.364], [0.425, 6.547, 11.203], [8.257, 10.079, 8.903], [5.277, 7.773, 5.835], [3.845, 8.242, 6.403], [9.301, 0.424, 6.802], [5.101, 8.342, 10.37], [4.896, 7.31, 9.114], [1.675, 0.043, 8.989], [8.517, 4.153, 8.491], [9.757, 8.275, 7.535], [2.667, 0.768, 7.952], [8.419, 9.99, 10.535], [7.033, 2.262, 11.243], [5.689, 2.313, 12.174], [6.628, 7.547, 6.689], [4.252, 5.986, 9.831], [2.688, 0.182, 12.003], [4.049, 2.241, 10.111], [7.424, 7.594, 12.453], [4.367, 3.67, 6.406], [4.651, 8.296, 11.922], [9.432, 9.736, 13.436], [9.828, 5.482, 11.738], [8.34, 4.983, 11.361], [10.002, 9.935, 10.91], [2.022, 5.938, 6.238], [6.277, 7.185, 8.256], [7.842, 8.619, 11.261], [3.202, 4.806, 6.272], [3.911, 0.792, 6.941], [8.727, 9.536, 7.453], [6.543, 2.582, 9.718], [3.847, 7.892, 8.007], [0.062, 9.399, 12.354], [3.892, 2.138, 5.983], [4.679, 3.568, 7.996], [0.535, 7.675, 8.341], [0.061, 2.708, 6.532], [9.126, 9.274, 16.455], [7.195, 4.681, 6.034], [7.486, 8.92, 6.621], [1.434, 8.998, 8.585], [0.747, 5.16, 5.521], [8.346, 7.352, 13.747], [3.81, 9.864, 6.161], [10.5, 7.083, 9.745], [7.714, 0.792, 11.226], [5.927, 8.153, 12.975], [3.134, 1.68, 12.437], [7.202, 4.192, 7.572], [10.064, 4.243, 6.183], [7.233, 6.073, 11.867], [3.444, 5.69, 11.228], [5.148, 2.332, 8.924], [7.341, 6.294, 5.973], [0.371, 0.977, 8.788], [4.173, 2.661, 11.673], [2.342, 0.069, 10.442], [2.702, 7.331, 5.649], [9.688, 4.899, 7.634], [8.979, 2.593, 8.608], [5.714, 4.137, 5.556], [1.844, 5.778, 11.075], [3.852, 4.245, 11.831], [8.23, 5.014, 9.775], [9.943, 1.676, 7.656], [3.836, 6.923, 12.248], [5.21, 1.019, 7.937], [3.892, 9.635, 12.35], [10.042, 0.913, 24.636], [8.301, 0.166, 19.009], [9.647, 4.837, 14.418], [1.293, 3.306, 22.621], [3.045, 4.724, 23.102], [1.292, 2.061, 24.208], [8.298, 7.306, 24.212], [7.302, 9.921, 17.321], [6.544, 4.725, 23.101], [8.039, 8.937, 20.482], [8.259, 8.213, 18.629], [10.126, 7.934, 17.618], [6.705, 2.819, 19.45], [9.468, 0.222, 15.124], [3.875, 1.795, 20.363], [8.304, 8.555, 22.629], [6.323, 6.05, 14.983], [1.294, 5.834, 22.821], [10.045, 9.97, 23.114], [1.296, 8.556, 22.628], [1.354, 9.072, 20.252], [8.507, 4.804, 18.854], [10.048, 8.602, 24.591], [3.044, 8.604, 24.584], [8.294, 2.059, 24.206], [3.042, 3.356, 24.577], [2.534, 1.395, 17.204], [4.985, 3.669, 20.196], [10.043, 3.355, 24.582], [4.793, 0.586, 22.818], [2.234, 5.449, 18.18], [6.651, 4.618, 21.094], [6.868, 7.315, 20.747], [9.419, 2.222, 20.217], [4.925, 7.219, 20.829], [1.991, 2.376, 20.776], [4.796, 5.838, 22.813], [4.839, 5.661, 19.616], [6.541, 3.355, 24.572], [2.918, 4.402, 21.012], [3.042, 9.972, 23.111], [5.101, 7.681, 15.326], [3.049, 6.161, 24.63], [0.383, 7.27, 19.425], [8.296, 0.582, 22.822], [2.852, 9.474, 18.587], [5.596, 0.336, 18.024], [3.105, 9.788, 21.061], [3.043, 0.916, 24.633], [9.836, 2.106, 14.478], [1.292, 0.584, 22.824], [4.791, 3.312, 22.618], [6.543, 9.973, 23.11], [9.962, 9.559, 20.99], [6.545, 6.162, 24.629], [2.686, 7.17, 20.306], [8.3, 3.306, 22.62], [8.296, 5.835, 22.818], [3.147, 7.256, 18.192], [4.633, 10.381, 19.704], [4.792, 2.062, 24.202], [4.797, 7.308, 24.208], [10.044, 6.16, 24.634], [10.045, 4.721, 23.106], [7.578, 0.748, 15.886], [1.296, 7.307, 24.213], [4.901, 8.304, 19.172], [6.546, 8.604, 24.582], [10.097, 4.747, 20.985], [4.795, 8.56, 22.626], [6.541, 0.915, 24.631], [1.318, 5.423, 20.007], [9.752, 3.407, 15.753], [0.486, 7.828, 12.203], [8.007, 3.449, 11.803], [1.142, 0.769, 20.013], [6.338, 10.011, 20.893], [8.216, 5.899, 15.06], [3.706, 3.52, 15.832], [8.981, 6.591, 16.565], [4.383, 6.662, 16.778], [1.625, 8.006, 16.958], [6.46, 8.381, 16.401], [5.95, 2.582, 16.769], [0.904, 10.362, 15.588], [9.982, 1.008, 18.889], [8.252, 3.77, 20.281], [2.653, 3.394, 17.251], [0.309, 9.745, 18.393], [6.758, 6.361, 18.174], [3.726, 9.305, 15.701], [9.793, 1.864, 17.227], [7.948, 4.089, 16.1], [4.238, 3.449, 18.352], [0.911, 3.885, 16.412], [2.316, 10.024, 16.72], [1.355, 3.363, 19.244]]}, "structure_after_r2SCAN": {"cell_angstrom": [10.5, 10.5, 30.0], "elements": "O O O Si O O Si O O Si Si Si O O Si Si O Si O Si O Si Si Si O O Si O Si O O O Si Si O O Si O O Si O O Si O O O O O O O O O O Si O Si Si O O Si O O O O O O O O Si O O O O O O O Hf Hf Hf Hf Hf Hf O Hf O Hf O O O O Hf O Hf O O O Hf O O Hf O O O O O O Hf Hf O O O O Hf Hf O O O O O O O O O O Hf O O O O O Hf Hf Hf Hf O Hf O Hf O O O O O Hf Ta O O O O Ta O O O O O Sr O Ta Ta Ta O Sr O O O O O Ta O", "tags": "1001000010000011101111011111001000101000010000101111001100011000011101012112222121111112122211222211221111112121212121112122212122112222121212211111111111111111111111111", "positions_angstrom": [[1.409, 10.223, 12.804], [1.394, 6.51, 7.621], [8.62, 4.161, 5.364], [0.421, 6.569, 11.218], [8.257, 10.079, 8.903], [5.277, 7.773, 5.835], [3.845, 8.242, 6.403], [9.301, 0.424, 6.802], [5.111, 8.344, 10.364], [4.896, 7.31, 9.114], [1.675, 0.043, 8.989], [8.517, 4.153, 8.491], [9.757, 8.275, 7.535], [2.667, 0.768, 7.952], [8.427, 10.001, 10.538], [7.032, 2.27, 11.234], [5.685, 2.317, 12.151], [6.628, 7.547, 6.689], [4.246, 5.986, 9.817], [2.706, 0.184, 11.999], [4.047, 2.24, 10.103], [7.452, 7.611, 12.453], [4.367, 3.67, 6.406], [4.68, 8.302, 11.927], [9.488, 9.839, 13.503], [9.831, 5.486, 11.732], [8.34, 4.992, 11.365], [10.002, 9.963, 10.938], [2.022, 5.938, 6.238], [6.277, 7.185, 8.256], [7.856, 8.625, 11.243], [3.202, 4.806, 6.272], [3.911, 0.792, 6.941], [8.727, 9.536, 7.453], [6.545, 2.59, 9.707], [3.847, 7.892, 8.007], [0.062, 9.43, 12.387], [3.892, 2.138, 5.983], [4.679, 3.568, 7.996], [0.535, 7.675, 8.341], [0.061, 2.708, 6.532], [9.334, 9.521, 16.563], [7.195, 4.681, 6.034], [7.486, 8.92, 6.621], [1.434, 8.998, 8.585], [0.747, 5.16, 5.521], [8.425, 7.422, 13.705], [3.81, 9.864, 6.161], [10.505, 7.089, 9.746], [7.709, 0.801, 11.215], [5.963, 8.187, 12.972], [3.137, 1.686, 12.433], [7.202, 4.192, 7.572], [10.064, 4.243, 6.183], [7.24, 6.087, 11.876], [3.447, 5.704, 11.226], [5.148, 2.332, 8.924], [7.341, 6.294, 5.973], [0.371, 0.977, 8.788], [4.167, 2.668, 11.664], [2.347, 0.068, 10.438], [2.702, 7.331, 5.649], [9.688, 4.899, 7.634], [8.979, 2.593, 8.608], [5.714, 4.137, 5.556], [1.848, 5.814, 11.091], [3.846, 4.251, 11.813], [8.224, 5.013, 9.774], [9.943, 1.676, 7.656], [3.868, 6.93, 12.228], [5.21, 1.019, 7.937], [3.919, 9.647, 12.334], [10.286, 1.158, 24.758], [8.513, 0.394, 19.134], [9.779, 4.999, 14.502], [1.537, 3.551, 22.742], [3.289, 4.969, 23.223], [1.537, 2.306, 24.33], [8.542, 7.551, 24.333], [7.521, 10.176, 17.422], [6.789, 4.97, 23.223], [8.269, 9.185, 20.597], [8.481, 8.449, 18.742], [10.33, 8.179, 17.728], [6.946, 3.175, 19.458], [9.642, 0.392, 15.161], [4.122, 2.04, 20.478], [8.548, 8.8, 22.751], [6.482, 6.273, 15.138], [1.538, 6.079, 22.943], [10.29, 10.215, 23.236], [1.54, 8.8, 22.75], [1.58, 9.329, 20.368], [8.806, 5.14, 18.976], [10.293, 8.847, 24.712], [3.288, 8.849, 24.706], [8.538, 2.304, 24.328], [3.286, 3.601, 24.698], [2.697, 1.658, 17.302], [5.223, 3.921, 20.299], [10.287, 3.6, 24.703], [5.037, 0.83, 22.939], [2.44, 5.692, 18.288], [6.901, 4.861, 21.21], [7.083, 7.577, 20.865], [9.606, 2.493, 20.32], [5.143, 7.469, 20.963], [2.239, 2.616, 20.902], [5.04, 6.083, 22.935], [5.074, 5.902, 19.76], [6.786, 3.6, 24.694], [3.156, 4.641, 21.128], [3.286, 10.217, 23.232], [5.275, 7.915, 15.467], [3.293, 6.406, 24.751], [0.632, 7.524, 19.524], [8.54, 0.827, 22.944], [3.046, 9.728, 18.695], [5.82, 0.582, 18.143], [3.341, 10.028, 21.175], [3.288, 1.16, 24.754], [10.028, 2.288, 14.606], [1.536, 0.828, 22.945], [5.035, 3.557, 22.74], [6.788, 10.218, 23.232], [10.194, 9.823, 21.096], [6.79, 6.407, 24.75], [2.913, 7.409, 20.427], [8.544, 3.551, 22.742], [8.541, 6.08, 22.939], [3.338, 7.526, 18.319], [4.86, 10.622, 19.821], [5.036, 2.306, 24.324], [5.041, 7.553, 24.33], [10.289, 6.405, 24.756], [10.29, 4.966, 23.228], [7.782, 0.976, 15.966], [1.54, 7.552, 24.334], [5.096, 8.546, 19.295], [6.791, 8.849, 24.703], [10.331, 5.008, 21.111], [5.039, 8.805, 22.747], [6.786, 1.16, 24.752], [1.553, 5.666, 20.128], [9.925, 3.593, 15.881], [0.454, 7.852, 12.214], [8.004, 3.457, 11.797], [1.355, 1.029, 20.132], [6.568, 10.262, 20.993], [8.382, 6.088, 15.166], [3.874, 3.792, 15.943], [9.198, 6.861, 16.607], [4.592, 6.922, 16.936], [1.819, 8.254, 17.057], [6.651, 8.653, 16.494], [6.129, 2.831, 16.907], [1.088, 10.59, 15.657], [10.188, 1.253, 19.026], [8.505, 4.081, 20.376], [2.832, 3.668, 17.365], [0.522, 10.0, 18.485], [6.972, 6.604, 18.303], [3.905, 9.544, 15.819], [9.957, 2.129, 17.384], [8.122, 4.325, 16.237], [4.403, 3.688, 18.48], [1.065, 4.135, 16.525], [2.482, 10.273, 16.824], [1.569, 3.606, 19.388]]}, "run_times": ["melt and quench of 2 cells with the learned potential PET-MAD, 64 runs (169 atoms): 2,132 to 3,980 s each on 4 vCPUs (AMD EPYC, Intel Xeon).", "r²SCAN relaxation, 128 runs (169 atoms): 130 to 752 s each on 16 vCPUs (AMD EPYC, Intel Xeon).", "HSE06 single point, 4 runs (169 atoms): 419 to 652 s each on 16 vCPUs (AMD EPYC)."]}